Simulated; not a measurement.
{"formula": "RbHfTiN3", "space_group": "Cmcm", "property": "Bader charges", "method": {"name": "r²SCAN, with Bader's analysis of the density", "program": "our DFT code", "known_error": "In our tests on over 100 crystals, our DFT code's and VASP's mean charges of an element differed by 0.01 e in the median, and by about 0.3 e at most, in perchlorates, where our DFT code's match a calculation with all the electrons."}, "notes": ["Sites are numbered by element in the order of the structure's list, and are given only where an element's atoms differ by 0.05 e or more.", "A Bader charge is not an oxidation state: in a salt it's usually smaller, and in an alloy it also counts how the atoms share the space.", "Our own script averages the atoms' charges, and gives any maximum of the density on a bond between two like atoms of a non-metal or metalloid to those atoms.", "The values leave out spin–orbit coupling.", "The remaining notes are on the crystal's structure and ground state.", "The gap in r²SCAN is typically 20 to 30% too narrow, by our tests."], "values": {"mean_charges_e": {"Rb": 0.73, "Hf": 2.33, "Ti": 2.03, "N": -1.7}, "charges_of_unlike_sites_e": {"N1": -1.58, "N2": -1.76}, "mean_basin_volumes_Å3": {"Rb": 20.5, "Hf": 11.5, "Ti": 8.2, "N": 15.3}}, "structure": {"cell": {"a": 5.722, "b": 10.497, "c": 5.729}, "sites": [["Rb", "4c", 0, 0.2478, 0.25], ["Hf", "4c", 0, 0.5693, 0.25], ["Ti", "4c", 0, 0.937, 0.25], ["N", "4c", 0, 0.7629, 0.25], ["N", "8e", 0.2448, 0, 0]], "relaxed_in": "r²SCAN", "starting_structure": "a calculated one, made by putting other elements into a structure from the Materials Project or the Crystallography Open Database and relaxing it with the learned potential PET-OMat"}, "ground_state": {"method": "r²SCAN", "program": "our DFT code", "energy_above_hull_meV_per_atom": 15, "magnetic_order": "none"}, "notes_on_the_results": {"notes": ["The remaining notes are on the crystal's structure and ground state.", "The crystal's relaxation began in space group C2/c with 12 atoms in the primitive cell, and ended within 0.03 Å of the higher symmetry of space group Cmcm."]}, "run_times": {"this_property": ["Our DFT code, r²SCAN single point with Bader charges (12 atoms, 240 k-points): 40 s on 4 vCPUs (Intel Xeon)."]}}